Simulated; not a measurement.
{"formula": "BaCaAl4O8", "space_group": "P-31m", "property": "band gap under pressure", "method": {"name": "r²SCAN, from cells of slightly less and more volume with the shape and atoms relaxed, at 0 K", "program": "dft", "known_error": "In our tests of r²SCAN on nine mostly stiff crystals without moments, the gap's dE/d ln V was on average 1.0 eV from the measured one and its dE/dP 7 meV per GPa, though a soft crystal's error per GPa can be many times that."}, "notes": ["The remaining notes are on the crystal's structure and ground state.", "The gap in r²SCAN is typically 20 to 30% too narrow, by our tests."], "structure": {"cell": {"a": 5.226, "c": 7.551}, "sites": [["Ba", "1a", 0, 0, 0], ["Ca", "1b", 0, 0, 0.5], ["Al", "4h", "1/3", "2/3", 0.232], ["O", "2c", "1/3", "2/3", 0], ["O", "6k", 0.354, 0, 0.2995]], "relaxed_in": "r²SCAN", "starting_structure": "a calculated one from the Open Quantum Materials Database"}, "values": {"gap_slope_with_pressure_meV_per_GPa": 52.6, "gap_slope_with_log_volume_eV": -5.83, "least_direct_gap_slope_with_log_volume_eV": -5.83, "hydrostatic_bulk_modulus_GPa": 111}, "ground_state": {"method": "r²SCAN", "program": "dft", "energy_above_hull_meV_per_atom": 0, "band_gap_eV": 5.36, "magnetic_order": "none"}, "notes_on_the_results": {"notes": ["With 2% less and more volume (steps of 0.02 in ln V), and the shape and atoms relaxed, the pressure changes by +2.33 and −2.10 GPa, which is a bulk modulus of 111 GPa. Each 1% of volume changes a by 0.26% and c by 0.49%.", "The r²SCAN gap changes by +118 meV when squeezed and by −115 meV when stretched, so dE/d ln V is −5.83 eV and dE/dP is 52.6 meV per GPa.", "The gap stays direct, so the least direct gap has nearly the same slope."]}, "run_times": {"this_property": ["r²SCAN relaxation in a fixed cell, 5 runs (14 atoms, 245 k-points): from 5 s (1 step) to 14 s (2 steps) on 16 vCPUs (Intel Xeon), summing to 49 s.", "r²SCAN single point with band energies, 3 runs (14 atoms, 48 k-points, bands at 24 k-points): 9 s each on 4 vCPUs (Intel Xeon), summing to 27 s.", "Together these used 15 vCPU-minutes."]}}